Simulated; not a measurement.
{"formula": "TlHg2PaCl6", "space_group": "Fm-3m", "property": "spin–orbit splittings at the band edges", "method": {"name": "r²SCAN with spin–orbit coupling", "program": "dft", "known_error": "In our tests on 11 semiconductors with no atom heavier than tellurium, r²SCAN's split-off energies were typically 5% under the measured ones (in Carrier and Wei, arXiv:cond-mat/0403409), while its gaps are usually too narrow, and its spin splittings have had only one test against measurement (Sakano et al., arXiv:1205.3005)."}, "notes": ["The bands, and so the gap, were made self-consistent with spin–orbit coupling, with no atom moved.", "The crystal has an inversion, which with time reversal keeps every level twofold, so no band's spins are split.", "The remaining notes are on the crystal's structure and ground state.", "Few compounds of Pa have been made, so a missing competing phase is likelier than usual.", "Where empty 5f levels set the gap, that in r²SCAN+rVV10 can be far narrower than a hybrid functional's, and we haven't tested it against measurement.", "With spin–orbit coupling a gap in r²SCAN+rVV10 is usually too narrow, so it needn't be nearer the real one than the gap without."], "values": {"r²SCAN_gap_without_the_coupling_eV": 1.42, "r²SCAN_gap_with_the_coupling_eV": 1.28, "valence_top_at": "X", "conduction_bottom_at": "X", "valence_spin_splitting_meV": 0, "valence_spin_splitting_coefficient_α_eV_Å": 0, "conduction_spin_splitting_meV": 0, "conduction_spin_splitting_coefficient_α_eV_Å": 0}, "structure": {"cell": {"a": 11.283}, "sites": [["Tl", "4a", 0, 0, 0], ["Hg", "8c", 0.25, 0.25, 0.25], ["Pa", "4b", 0.5, 0.5, 0.5], ["Cl", "24e", 0.2743, 0, 0]], "relaxed_in": "r²SCAN+rVV10", "starting_structure": "a calculated one from the Alexandria database"}, "ground_state": {"method": "r²SCAN+rVV10", "program": "dft", "energy_above_hull_meV_per_atom": 107, "magnetic_order": "none"}, "notes_on_the_results": {"notes": ["Without the coupling, neither edge is a threefold level that lies clear of the other bands, so no split-off energy is given."]}, "run_times": {"this_property": ["r²SCAN single point, 2 runs (10 atoms): 6 s (3×3×3 k-mesh) and 13 s (5×5×5 k-mesh) on 4 vCPUs.", "r²SCAN single point with band energies, 2 runs (10 atoms, 3×3×3 k-mesh): 8 s (bands at 21 k-points) and 9 s (bands at 3 k-points) on 4 vCPUs.", "r²SCAN+SOC single point with band energies (10 atoms, 3×3×3 k-mesh, with a search for the band edges over many further k-points): 15 s on 16 vCPUs (Intel Xeon).", "Together these used 6.4 vCPU-minutes."]}}